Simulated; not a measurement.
{"formula": "Sr3PtAg", "space_group": "P2_1/c", "property": "relaxed structure and formation energy", "method": {"name": "r²SCAN", "program": "our DFT code", "known_error": "On alloys and other crystals with few anions or none in our tests, it missed measured formation enthalpies by 0.05 eV per atom and volumes by 1.5% on average. Its competing phases and elements may have used any of our builds. Put on one zero, their energies agreed within 0.13 meV per atom in nine of ten, but about one magnetic run in fifty ended in another state."}, "notes": ["A learned potential took the relaxation's first steps, and DFT finished it. No distortion of lower symmetry was looked for, except any that an order of spins or orbitals brings, so the crystal may be unstable against one.", "The values with spin–orbit coupling rest on a further run, with no atom moved. All the others leave it out. In our tests on six compounds, our DFT code and VASP differed by 0.01 eV per atom on average in the coupling's effect on the formation energy.", "The hull is built from a list of measured and predicted phases of these elements, in the same method. Most of those were relaxed by a learned potential and then loosely by DFT, which in a few left the potential's cell as it was.", "In our tests the cohesive energies of 22 transition metals missed by 0.4 eV per atom on average, and a compound carries its elements' errors in proportion.", "The states at the Fermi level are averaged over about 0.1 eV.", "A label such as Sr1 counts that element's sites, in the structure's order.", "The formation energy is relative to fcc Sr (ferromagnetic in r²SCAN, unlike the real metal; the moments lower that metal by about 8 meV per Sr atom), fcc Pt and fcc Ag.", "Our list of phases has no other structure of this formula, so none was compared."], "structure": {"cell": {"a": 9.771, "b": 7.878, "c": 9.189, "beta": 107.39}, "sites": [["Sr", "4e", 0.0415, 0.009, 0.2144], ["Sr", "4e", 0.2741, 0.6523, 0.1107], ["Sr", "4e", 0.3428, 0.1834, 0.0141], ["Pt", "4e", 0.0534, 0.1713, 0.5182], ["Ag", "4e", 0.4131, 0.531, 0.8433]], "relaxed_in": "r²SCAN", "before_relaxation": {"source": "a calculated one from the Alexandria database", "space_group": "P2_1/c", "cell": {"a": 9.794, "b": 7.945, "c": 9.132, "beta": 106.86}, "sites": [["Sr", "4e", 0.0416, 0.0078, 0.2139], ["Sr", "4e", 0.2711, 0.6509, 0.1068], ["Sr", "4e", 0.3425, 0.1819, 0.001], ["Pt", "4e", 0.0581, 0.1733, 0.521], ["Ag", "4e", 0.4151, 0.534, 0.8356]]}}, "values": {"formation_energy_eV_per_atom": -0.511, "energy_above_hull_meV_per_atom": 34, "cohesive_energy_eV_per_atom": 3.3, "band_gap_eV": 0.0, "states_at_fermi_level_per_eV_per_atom": 0.51, "unenhanced_sommerfeld_coefficient_mJ_per_K2_per_mol_of_atoms": 1.21, "density_g_per_cm3": 5.57, "volume_Å3_per_atom": 33.75, "magnetic_order": "none", "formation_energy_with_spin_orbit_eV_per_atom": -0.484, "band_gap_with_spin_orbit_eV": 0.0, "states_at_fermi_level_with_spin_orbit_per_eV_per_atom": 0.53, "dimensions_of_bonding": 3, "is_polar": false, "nearest_neighbours_Å": {"Pt–Pt": 2.88, "Ag–Ag": 2.91, "Sr–Pt": 3.04}, "neighbours": {"Sr1": "4 Pt at 3.04 to 3.36 Å, 1 Ag at 3.48 Å and 9 Sr at 3.78 to 4.16 Å", "Sr2": "2 Pt at 3.07 and 3.28 Å, 3 Ag (1 at 3.28, 1 at 3.29 and 1 at 3.30 Å) and 3 Sr (1 at 3.89, 1 at 3.90 and 1 at 3.91 Å)", "Sr3": "1 Pt at 3.06 Å and 3 Ag (1 at 3.26, 1 at 3.33 and 1 at 3.35 Å)", "Pt": "1 Pt at 2.88 Å and 7 Sr at 3.04 to 3.36 Å", "Ag": "1 Ag at 2.91 Å and 7 Sr at 3.26 to 3.48 Å"}, "lowest_mixture_of_other_formulas": [{"formula": "Sr2Pt", "space_group": "Fm-3m", "share_of_atoms": 0.6, "formation_energy_eV_per_atom": -0.714, "structure_is_from": "Alexandria"}, {"formula": "SrAg", "space_group": "Pnma", "share_of_atoms": 0.4, "formation_energy_eV_per_atom": -0.29, "structure_is_from": "the Materials Project"}], "energy_above_that_mixture_meV_per_atom": 34}, "notes_on_the_results": {"notes": ["No lower state came from starting with parallel or opposed spins."]}, "run_times": {"relaxation_and_ground_state": ["The learned potential PET-MAD, first guess at the structure, which DFT may not use (20 atoms): 16 s on 4 vCPUs (AMD EPYC).", "Our DFT code, r²SCAN single point (20 atoms, 18 k-points, spin-polarised): 39 s on 4 vCPUs (AMD EPYC).", "Our DFT code, r²SCAN single point, 12 runs (20 atoms): from 15 s to 99 s (both of those: 60 k-points, spin-polarised, light settings) on 16 vCPUs, summing to 10 min.", "Our DFT code, r²SCAN relaxation (20 atoms, 60 k-points, 4 steps): 31 s on 16 vCPUs (Intel Xeon).", "Our DFT code, r²SCAN single point with band energies (20 atoms, 72 k-points, bands at 136 k-points): 75 s on 16 vCPUs (Intel Xeon).", "Our DFT code, r²SCAN single point with density of states (20 atoms, 30 k-points, 240-point k-mesh for the density of states): 41 s on 16 vCPUs (Intel Xeon).", "Our DFT code, r²SCAN+SOC single point with density of states (20 atoms, 30 k-points, 240-point k-mesh for the density of states): 2.0 min on 16 vCPUs (Intel Xeon).", "Together these used 4.0 vCPU-hours."]}}